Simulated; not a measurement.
{"formula": "CsRbGd2Te4", "space_group": "P-6m2", "property": "effective masses", "method": {"name": "r²SCAN+rVV10 without spin–orbit coupling or phonons, as the bare bands' conductivity masses, averaged over each edge's carriers at 300 K", "program": "The DFT code and BoltzTraP2 26.3.1", "known_error": "We have no test on magnets, whose masses depend strongly on the functional."}, "notes": ["A carrier's mass is the harmonic mean over directions.", "The distance to the next band is the least at one k-point, among the states within 0.1 eV of the edge.", "The masses are averaged over magnetic domains.", "Spin–orbit coupling on its heavy atoms can change the masses markedly.", "The moments are held in their order, which a real crystal may have lost at 300 K. Another order, even of nearly the same energy, can halve or double a heavy mass.", "Values are capped at 50 mₑ. A heavier mass is only rough, and the interpolation's noise can make it far too light.", "The remaining notes are on the crystal's structure and ground state.", "The gap in r²SCAN+rVV10 is typically 20 to 30% too narrow, by our tests.", "With spin–orbit coupling a gap in r²SCAN+rVV10 is usually too narrow, so it needn't be nearer the real one than the gap without.", "r²SCAN+rVV10 can choose the wrong magnetic order, or give one to a crystal that really has none."], "structure": {"cell": {"a": 4.526, "c": 17.317}, "sites": [["Cs", "1a", 0, 0, 0], ["Rb", "1d", "1/3", "2/3", 0.5], ["Gd", "2i", "2/3", "1/3", 0.256], ["Te", "2g", 0, 0, 0.355], ["Te", "2h", "1/3", "2/3", 0.157]], "relaxed_in": "r²SCAN+rVV10", "starting_structure": "a calculated one from the Open Quantum Materials Database"}, "values": {"electron_mass_mₑ": 0.6, "electron_masses_by_direction_mₑ": {"in the ab plane": 0.55, "along c": 0.75}, "electron_density_of_states_mass_mₑ": 0.96, "effective_density_of_conduction_states_at_300_K_per_cm3": 2.4e+19, "distance_to_the_next_conduction_band_of_its_spin_eV": 0.0, "hole_mass_mₑ": 0.75, "hole_masses_by_direction_mₑ": {"in the ab plane": 0.5, "along c": "over 50"}, "hole_density_of_states_mass_mₑ": 2.2, "effective_density_of_valence_states_at_300_K_per_cm3": 8.2e+19, "distance_to_the_next_valence_band_of_its_spin_eV": 0.0}, "ground_state": {"method": "r²SCAN+rVV10", "program": "dft", "energy_above_hull_meV_per_atom": 1, "magnetic_order": "antiferromagnetic"}, "notes_on_the_results": {"notes": ["Holes: 0.50 mₑ in the ab plane and 390 along c, with a harmonic mean of 0.75. Their density-of-states mass, with all bands and valleys, is 2.21 mₑ. At the edge's own wavevector, the next band of its spin lies 0.01 eV lower. Among the states within 0.1 eV of the edge, that vertical distance falls to zero.", "The magnetic cell is twice as large as the crystal's primitive cell. That folds the bands, so the next band can be the same one, brought from another wavevector."]}, "run_times": {"this_property": ["r²SCAN+rVV10 single point with band energies, 7 runs (16 atoms, 96 k-points, spin-polarised): from 33 s (bands at 1 k-point) to 3.7 min (bands at 320 k-points) on 16 vCPUs, summing to 12 min.", "BoltzTraP2, band interpolation and Boltzmann transport (16 atoms, 46 bands, 583 irreducible k-points): 40 s on 4 vCPUs (AMD EPYC).", "Together these used 3.2 vCPU-hours."]}}